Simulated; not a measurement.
{"formula": "NiIr", "space_group": "Pmma", "property": "Bader charges", "method": {"name": "r²SCAN, with Bader's analysis of the density", "program": "our DFT code", "known_error": "In our tests on over 100 crystals, our DFT code's and VASP's mean charges of an element differed by 0.01 e in the median, and by about 0.3 e at most, in perchlorates, where our DFT code's match a calculation with all the electrons."}, "notes": ["A Bader charge is not an oxidation state: in a salt it's usually smaller, and in an alloy it also counts how the atoms share the space.", "Our own script averages the atoms' charges, and gives any maximum of the density on a bond between two like atoms of a non-metal or metalloid to those atoms.", "Electrons between the atoms, as in an electride, count as an atom's unless the density has a maximum there.", "The values leave out spin–orbit coupling."], "caution": "The crystal's structure or ground state is in some doubt; see the notes after the results.", "structure": {"cell": {"a": 4.241, "b": 2.685, "c": 4.374}, "sites": [["Ni", "2e", 0.25, 0, 0.1696], ["Ir", "2f", 0.25, 0.5, 0.6745]], "relaxed_in": "r²SCAN", "starting_structure": "a calculated one from the Open Quantum Materials Database"}, "values": {"mean_charges_e": {"Ni": 0.28, "Ir": -0.28}, "mean_basin_volumes_Å3": {"Ni": 9.5, "Ir": 15.4}}, "ground_state": {"method": "r²SCAN", "program": "our DFT code", "energy_above_hull_meV_per_atom": 90, "magnetic_order": "antiferromagnetic", "kind_of_order_is_decided_in_this_method": false}, "notes_on_the_results": {"notes": ["The remaining notes are on the crystal's structure and ground state.", "The crystal lies 90 meV per atom above another structure of this formula, one from Alexandria in space group I4_1/amd.", "The magnetic order is undecided, since the lowest states are too close to rank with confidence. DFT often gives a metal weak moments that the real one lacks, so this one's may not be real.", "The moments vanish in a run with spin–orbit coupling, so the magnetic order that is given may exist only without it."]}, "run_times": {"this_property": ["Our DFT code, r²SCAN single point with Bader charges (8 atoms, 2,178 k-points, spin-polarised): 1.8 min on 16 vCPUs (Intel Xeon)."]}}